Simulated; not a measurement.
{"formula": "Zr2FeIr3", "space_group": "R-3m", "property": "altermagnetism and spin splitting", "method": {"name": "r²SCAN", "program": "dft", "known_error": "Its classing of a given order agreed with a second analysis for all 137 antiferromagnets in our tests, so it is as sure as the calculated order and structure."}, "notes": ["The values leave out spin–orbit coupling.", "The remaining notes are on the crystal's structure and ground state.", "r²SCAN puts the magnetic metals Cr, Fe and Co too low in energy beside many of their compounds, so one that has been made can seem unstable, most of all where that element is among its competing phases.", "r²SCAN can give a metal moments that are too large, or that the real one lacks, and can choose the wrong order."], "values": {"is_altermagnet": false, "largest_spin_moment_within_a_sphere_μB": 2.91}, "structure": {"cell": {"a": 5.335, "c": 11.927}, "sites": [["Zr", "6c", 0, 0, 0.3724], ["Fe", "3a", 0, 0, 0], ["Ir", "9d", 0.5, 0, 0.5]], "relaxed_in": "r²SCAN", "starting_structure": "a guess, made by putting other elements into another crystal's structure, and relaxing or resizing it with learned potentials"}, "ground_state": {"method": "r²SCAN", "program": "dft", "energy_above_hull_meV_per_atom": 18, "magnetic_order": "antiferromagnetic"}, "notes_on_the_results": {"notes": ["In the calculated order, spins are opposed in 1/3 of the Fe–Fe pairs at 5.03 Å and in 2/3 at 5.33 Å. The real crystal's pattern can be another.", "It isn't an altermagnet, since a translation takes one spin's atoms to the other's, which makes the two spins' bands the same at every k-point. None of the orders that were searched is one."]}}